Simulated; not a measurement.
{"formula": "Ni2Sb", "space_group": "P4/nmm", "property": "magnetic ground state among collinear orders", "method": {"name": "r²SCAN", "program": "dft", "known_error": "On metals of V to Ni other than oxides and halides in our tests, it told rightly whether a magnet has a net moment or is an antiferromagnet in 82 of 96, made strong magnets' net moments 14% too large on average, and gave moments to 13 of 22 that have no magnetic order. Its competing phases and elements may have used any of our builds. Put on one zero, their energies agreed within 0.13 meV per atom in nine of ten, but about one magnetic run in fifty ended in another state."}, "notes": ["The moments are spins alone, and a site's is that within a sphere whose radius is about 0.4 of its atom's shortest bond.", "A label such as Ni1 counts that element's sites, in the structure's order.", "The values with spin–orbit coupling rest on a further run, with no atom moved and the spins started along c. All the others leave it out.", "Plain r²SCAN's moments in the antiferromagnetic metals that we tested were about right where the measured ones are large, but 1 to 2 μB too high where those are about 2 μB or less. Plain r²SCAN also gives moments, small or large, to many metals that have no magnetic order."], "caution": "Some of these results are doubtful; see the notes after them.", "structure": {"origin_choice": 2, "cell": {"a": 3.768, "c": 6.041}, "sites": [["Ni", "2a", 0.75, 0.25, 0], ["Ni", "2c", 0.25, 0.25, 0.2809], ["Sb", "2c", 0.25, 0.25, 0.7025]], "relaxed_in": "r²SCAN", "starting_structure": "a calculated one from the Alexandria database"}, "values": {"magnetic_order": "antiferromagnetic", "kind_of_order_is_decided_in_this_method": false, "net_moment_μB_per_formula_unit": 0.0, "site_moments_μB": {"Ni1": [0.25, -0.25]}, "with_spin_orbit": {"sizes_of_spin_moments_μB": {"Ni": {"from": 0.02, "to": 0.22}}}, "without_it_on_the_same_k_points": {"sizes_of_spin_moments_μB": {"Ni": {"from": 0.02, "to": 0.23}}}, "list_of_orders": [{"order": "parallel spins", "energy_meV_per_magnetic_atom": 0}, {"order": "the ground state's order (spins opposed in all of the Ni1–Ni1 pairs at 6.04 Å)", "energy_meV_per_magnetic_atom": 0.2}, {"order": "no moments", "energy_meV_per_magnetic_atom": 5.3}]}, "ground_state": {"method": "r²SCAN", "program": "dft", "energy_above_hull_meV_per_atom": 45}, "notes_on_the_results": {"notes": ["By their coarse meshes of k-points, the list's energies can be several meV off.", "The magnetic order is undecided, since the lowest states are too close to rank with confidence. The values are for one of them. Spins are parallel out to 5.96 Å, and opposed in all of the Ni1–Ni1 pairs at 6.04 Å and in all at 6.60 Å. The spins form alternating (001) layers, 6.0 Å apart. DFT often gives a metal weak moments that the real one lacks, so this one's may not be real.", "This is the lowest state found from nine collinear starts. The list's distances and energies, per magnetic atom, are from rougher runs with fewer k-points, on the structure relaxed from parallel spins. With the full k-points, and relaxed only where that promised a gain, this state lies 2.1 meV per magnetic atom below parallel spins. Relaxing this order promised next to no gain, so its structure is the one to which the parallel start relaxed. The atoms that count as magnetic here are half of the Ni."]}}